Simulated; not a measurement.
{"formula": "Cs5AgO2Se", "space_group": "P4/mmm", "property": "spin–orbit splittings at the band edges", "method": {"name": "r²SCAN with spin–orbit coupling", "program": "dft", "known_error": "In our tests on 11 semiconductors with no atom heavier than tellurium, r²SCAN's split-off energies were typically 5% under the measured ones (in Carrier and Wei, arXiv:cond-mat/0403409), while its gaps are usually too narrow, and its spin splittings have had only one test against measurement (Sakano et al., arXiv:1205.3005)."}, "notes": ["The bands, and so the gap, were made self-consistent with spin–orbit coupling, with no atom moved.", "The crystal has an inversion, which with time reversal keeps every level twofold, so no band's spins are split.", "The remaining notes are on the crystal's structure and ground state.", "r²SCAN+rVV10 puts Cu's and Ag's filled d levels too high, so such a compound's gap is typically 0.6 to 1.1 eV too narrow, and can close."], "structure": {"cell": {"a": 5.81, "c": 9.748}, "sites": [["Cs", "1a", 0, 0, 0], ["Cs", "4i", 0, 0.5, 0.2546], ["Ag", "1b", 0, 0, 0.5], ["O", "2g", 0, 0, 0.2944], ["Se", "1c", 0.5, 0.5, 0]], "relaxed_in": "r²SCAN+rVV10", "starting_structure": "a calculated one from the Alexandria database"}, "values": {"r²SCAN_gap_without_the_coupling_eV": 1.56, "r²SCAN_gap_with_the_coupling_eV": 1.54, "valence_top_at": "Z", "conduction_bottom_at": "Γ", "valence_spin_splitting_meV": 0, "valence_spin_splitting_coefficient_α_eV_Å": 0, "conduction_spin_splitting_meV": 0, "conduction_spin_splitting_coefficient_α_eV_Å": 0}, "ground_state": {"method": "r²SCAN+rVV10", "program": "dft", "energy_above_hull_meV_per_atom": 19, "magnetic_order": "none"}, "notes_on_the_results": {"notes": ["Without the coupling, neither edge is a threefold level that lies clear of the other bands, so no split-off energy is given."]}, "run_times": {"this_property": ["r²SCAN single point, 2 runs (9 atoms): 15 s (36 k-points) and 26 s (128 k-points) on 4 vCPUs (Intel Xeon).", "r²SCAN single point with band energies, 2 runs (9 atoms, 36 k-points): 18 s (bands at 23 k-points) and 27 s (bands at 42 k-points) on 4 vCPUs (Intel Xeon).", "r²SCAN+SOC single point with band energies (9 atoms, 36 k-points, with a search for the band edges over many further k-points): 9 s on 16 vCPUs (Intel Xeon).", "Together these used 8.1 vCPU-minutes."]}}